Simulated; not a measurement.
{"formula": "La3N", "space_group": "P6_3/mcm", "property": "a calculation that gave no result", "of": {"calculation": "magnetocrystalline anisotropy", "settings": {"functional": "r2SCAN", "self-consistent": false}}, "method": {"name": "magnetocrystalline anisotropy, for the crystal as relaxed in r²SCAN+rVV10", "program": "dft"}, "notes": ["The remaining notes are on the crystal's structure and ground state.", "r²SCAN+rVV10 can give a metal moments that are too large, or that the real one lacks, and can choose the wrong order."], "structure": {"cell": {"a": 6.7, "c": 6.149}, "sites": [["La", "6g", 0.3043, 0, 0.25], ["N", "2b", 0, 0, 0]], "relaxed_in": "r²SCAN+rVV10", "starting_structure": "a calculated one from the Alexandria database"}, "ground_state": {"method": "r²SCAN+rVV10", "program": "dft", "energy_above_hull_meV_per_atom": 75, "magnetic_order": "ferromagnetic", "kind_of_order_is_decided_in_this_method": false}, "notes_on_the_results": {"notes": ["The anisotropy is not settled, since the spins' response to spin–orbit coupling could not be solved."]}, "run_times": {"this_calculation": ["r²SCAN single point with force-theorem magnetic anisotropy, stopped by an error (8 atoms, 6×6×6 k-mesh, spin-polarised): 43 s on 16 vCPUs (Intel Xeon)."]}}